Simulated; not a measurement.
{"molecule": "VEt3(OH)", "what": "The cross section and rate for the ionisation of triethyl(hydroxo)vanadium by electrons, with its polarisability, in the gas", "formula": "C6H16OV", "ligands": {"Et": "ethyl", "OH": "hydroxo"}, "about": "Each species is calculated as one molecule in vacuum, in its lowest form found. Molecules are chosen to fill series, and some have never been made.", "series": ["The ions of VEt3X, in the gas", "The ions of VEt₄₋ₙ(OH)ₙ, in the gas"], "method": {"structure": "The lowest form found of the neutral, a doublet, from starts that the learned potential OrbMol-v2 proposed. It was relaxed in ωB97X-D3(BJ), in PySCF.", "cross_section": "The binary-encounter-Bethe (BEB) model of Kim and Rudd (Phys. Rev. A 50, 3954), a formula with no fitted constant, on the binding and kinetic energies of Hartree–Fock orbitals from PySCF 2.15.1. Those are in def2-TZVP. The level with the largest share (49%) of the orbital that ωB97X-D3(BJ)'s ion lacks is moved to ωB97M-V's vertical ionisation energy, as is any that lies above that, and the others keep Hartree–Fock's energies, which are often too deep. The rates depend strongly on those levels, so they're rougher than the peak. It's the total over all the ions that a collision gives, but leaves out excitation followed by autoionisation. Orbitals of like energies are listed together. Atoms beyond Ne have that basis uncontracted, and SBKJC core potentials, after Huo and Kim (Chem. Phys. Lett. 319, 576). Ionisation from those cores is left out.", "on_G₀W₀'s_levels": "The same sum, on ωB97X-D3(BJ)'s orbitals in that basis, with their binding energies from PySCF's G₀W₀ (density-fitted, by analytic continuation), and with no level moved. Each estimates a band of the photoelectron spectrum, without spin–orbit coupling, though beyond about 20 eV a real band often breaks up into satellites. Levels that DFT puts deeper than 40 eV only keep DFT's energies, and are marked so. A level's make-up is Löwdin's, in the free atoms' orbitals. Each spin has levels of its own, which only roughly stand for the ion's multiplets.", "dipole_and_polarisability": "ωB97M-V without its VV10 term, in PySCF, with all electrons in x2c-TZVPPall and diffuse functions. The polarisability is the electronic part alone, from the dipole in small static fields."}, "checks_against_measurements": ["On 1 measured peak cross section of a transition metal's compound, BEB on Hartree–Fock's levels is off by 0.30 Å² (2.0%), but that is too few to judge. BEB on G₀W₀'s levels is off by 9.7%.", "The rates, and the cross sections away from the peak, aren't checked.", "On 23 measured first photoelectron bands of transition metals' compounds (mostly closed shells), G₀W₀ is off by a mean of 0.25 eV (2.6%) and at most 0.7 eV, which passes the limit of 5% that was set beforehand. Their deeper levels aren't checked.", "On 16 measured polarisabilities (of hydrides, halides, three metallocenes and OsO4), ωB97M-V is off by a mean of 0.31 Å³ (3.6%), which passes the limit of 6% that was set beforehand, as do its trends. It had no case like this one, so this counts as unchecked."], "vertical_ionisation_energy_eV": {"ωB97M-V": 7.25, "PBE0-D3(BJ)": 7.13, "r²SCAN-D4": 6.78, "B2GP-PLYP-D3(BJ)": 6.82}, "Hartree–Fock_orbitals_[binding_eV,kinetic_eV,electrons]": [[9.8, 36.6, 1], [10.2, 52.3, 1], [10.3, 42.5, 1], [10.5, 43.7, 1], [10.9, 33.9, 1], [11.2, 69.0, 1], [12.6, 74.9, 1, "moved to the ionisation energy"], [13.0, 49.0, 1], [13.2, 32.6, 3], [13.4, 29.6, 2], [13.5, 44.0, 1], [13.5, 49.0, 1], [13.8, 33.4, 3], [14.0, 49.2, 2], [14.1, 37.0, 2], [15.0, 58.7, 1], [15.3, 27.5, 4], [15.6, 41.7, 1], [15.8, 25.4, 2], [15.9, 28.2, 1], [16.5, 23.3, 3], [16.7, 26.3, 1], [18.0, 56.9, 2], [22.3, 34.0, 5], [22.6, 33.8, 1], [27.3, 34.9, 5], [27.6, 34.1, 1], [34.9, 74.9, 2], [54.3, 74.6, 2], [56.0, 74.8, 1], [58.0, 75.1, 1], [59.3, 75.3, 2], [88.1, 41.3, 1], [91.3, 41.4, 1], [305.0, 435.9, 12], [558.7, 794.4, 2]], "BEB_cross_section_Å²": {"8 eV": 0.0558, "10 eV": 0.227, "12 eV": 0.823, "15 eV": 2.49, "20 eV": 7.2, "30 eV": 14.3, "50 eV": 20.4, "70 eV": 21.9, "100 eV": 21.6, "200 eV": 17.5, "500 eV": 10.4, "1000 eV": 6.34}, "its_peak": {"eV": 78, "Å²": 22.0}, "BEB_rate_coefficient_for_Maxwellian_electrons_m³_per_s": {"kT = 2 eV": {"value": 5.3e-16, "with_the_methods'_highest_and_lowest_ionisation_energies": [5.3e-16, 6.1e-16]}, "kT = 3 eV": {"value": 4e-15, "with_the_methods'_highest_and_lowest_ionisation_energies": [4e-15, 4.2e-15]}, "kT = 5 eV": {"value": 2.6e-14, "with_the_methods'_highest_and_lowest_ionisation_energies": [2.6e-14, 2.7e-14]}, "kT = 10 eV": {"value": 1.4e-13, "with_the_methods'_highest_and_lowest_ionisation_energies": [1.4e-13, 1.4e-13]}}, "on_G₀W₀'s_levels": {"G₀W₀_levels_[binding_eV,kinetic_eV,electrons,make-up]": [[7.7, 123.0, 1, "80% V 3d"], [9.2, 51.8, 3, "58% C 2p, 23% V 3d"], [9.4, 36.3, 1, "67% C 2p"], [9.4, 45.3, 1, "60% C 2p"], [9.4, 64.3, 1, "47% C 2p, 37% V 3d"], [11.7, 50.2, 2, "60% O 2p"], [12.3, 38.5, 4, "37% C 2p, 34% H 1s"], [12.4, 34.6, 2, "42% C 2p, 38% H 1s"], [12.5, 46.2, 2, "40% O 2p, 29% C 2p"], [12.8, 34.0, 4, "73% C 2p, 20% H 1s"], [13.0, 32.5, 1, "73% C 2p"], [13.1, 36.5, 1, "67% C 2p"], [14.3, 27.4, 6, "66% C 2p, 29% H 1s"], [14.7, 25.8, 2, "64% C 2p, 31% H 1s"], [15.3, 23.8, 4, "64% C 2p, 30% H 1s"], [16.3, 58.2, 2, "69% O 2p"], [19.8, 34.8, 6, "38% C 2s, 37% H 1s"], [23.6, 35.6, 6, "61% C 2s, 30% H 1s"], [29.9, 75.7, 2, "75% O 2s"], [47.6, 73.8, 2, "98% V 3p", "DFT's"], [49.2, 74.2, 4, "98% V 3p", "DFT's"], [76.3, 40.8, 2, "96% V 3s", "DFT's"], [279.1, 435.5, 12, "99% C 1s", "DFT's"], [522.7, 793.8, 2, "100% O 1s", "DFT's"]], "BEB_cross_section_Å²": {"8 eV": 0.0128, "10 eV": 0.357, "12 eV": 1.2, "15 eV": 3.87, "20 eV": 9.56, "30 eV": 17.7, "50 eV": 24.1, "70 eV": 25.5, "100 eV": 24.8, "200 eV": 19.8, "500 eV": 11.7, "1000 eV": 7.11}, "its_peak": {"eV": 74, "Å²": 25.5}, "BEB_rate_coefficient_for_Maxwellian_electrons_m³_per_s": {"kT = 2 eV": 7.4e-16, "kT = 3 eV": 5.6e-15, "kT = 5 eV": 3.5e-14, "kT = 10 eV": 1.8e-13}, "agreement": "Its first level, at 7.69 eV, is 6% above ωB97M-V's vertical ionisation energy. Its peak is 16% above that on Hartree–Fock's levels, and its rate at kT = 3 eV is 40% above theirs."}, "in_ωB97M-V": {"dipole_moment_D": 0.93, "mean_polarisability_Å³": 18.4}, "atoms_in_ωB97X-D3(BJ)_Å": "V 0.000 0.000 0.000; C -0.964 -1.091 2.620; C -0.834 0.199 1.811; H -1.550 -0.948 3.544; H -1.465 -1.881 2.036; H 0.024 -1.478 2.918; H -1.826 0.617 1.545; H -0.287 0.987 2.362; C 1.148 1.873 -2.050; C 0.216 1.814 -0.840; H 1.295 2.903 -2.419; H 0.746 1.284 -2.892; H 2.147 1.470 -1.814; H -0.780 2.235 -1.069; H 0.623 2.391 0.015; C 2.760 0.329 1.195; C 1.859 -0.638 0.427; H 2.354 0.545 2.197; H 3.780 -0.070 1.337; H 2.860 1.293 0.669; H 1.769 -1.613 0.944; H 2.266 -0.854 -0.583; O -0.957 -0.983 -1.132; H -0.604 -1.512 -1.857", "run_times": ["ωB97X-D3(BJ) relaxations of a neutral species, with its vibrations, and its single points in four functionals and with spin–orbit coupling, and its ions at that structure, its Hartree–Fock orbitals and its dipole in small fields, in PySCF (24 atoms): 2,453 s on 8 vCPUs (AMD EPYC).", "ωB97X-D3(BJ) single points of a neutral and its cation, with the neutral's Hartree–Fock orbitals and G0W0 levels, in PySCF (24 atoms): 404 s on 8 vCPUs (Intel Xeon)."]}